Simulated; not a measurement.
{"formula": "TeSe2", "space_group": "C2", "property": "spin–orbit splittings at the band edges", "method": {"name": "r²SCAN with spin–orbit coupling", "program": "dft", "known_error": "In our tests on 11 semiconductors with no atom heavier than tellurium, r²SCAN's split-off energies were typically 5% under the measured ones (in Carrier and Wei, arXiv:cond-mat/0403409), while its gaps are usually too narrow, and its spin splittings have had only one test against measurement (Sakano et al., arXiv:1205.3005)."}, "notes": ["The bands, and so the gap, were made self-consistent with spin–orbit coupling, with no atom moved.", "The ground state's gap with the coupling is from another run, whose band edges were sought in another way.", "Coordinates of k are in the reciprocal axes of the conventional cell.", "The remaining notes are on the crystal's structure and ground state.", "Without spin–orbit coupling, a narrow gap in r²SCAN+rVV10 of a compound of Sb, Te, Hg or Tl can be too wide as well as too narrow."], "values": {"r²SCAN_gap_without_the_coupling_eV": 0.77, "r²SCAN_gap_with_the_coupling_eV": 0.68, "valence_top_at": "near k = (0.97, 0.29, −0.44)", "conduction_bottom_at": "near k = (1, 0.32, −0.49)", "valence_spin_splitting_meV": 200, "conduction_spin_splitting_meV": 13}, "structure": {"cell": {"a": 7.601, "b": 4.257, "c": 5.345, "beta": 91.11}, "sites": [["Te", "2a", 0, 0, 0], ["Se", "4c", 0.1157, 0.6172, 0.6599]], "relaxed_in": "r²SCAN+rVV10", "starting_structure": "a calculated one from the Alexandria database"}, "ground_state": {"method": "r²SCAN+rVV10", "program": "dft", "energy_above_hull_meV_per_atom": 0, "magnetic_order": "none"}, "notes_on_the_results": {"notes": ["Without the coupling, neither edge is a threefold level that lies clear of the other bands, so no split-off energy is given.", "Spins at the valence edge: the band's two branches lie 203 meV apart. The edge is a valley away from the k-points at which time reversal makes them meet, so it has no linear coefficient. Of such points the band comes nearest to the edge at the zone-boundary point k = (1, 0, −0.5), 154 meV lower, near which its branches part by 2αk, with α of 0.21 eV Å roughly along [1 0 −3] and next to nothing across it.", "Spins at the conduction edge: the band's two branches lie 13 meV apart. The edge is a valley away from the k-points at which time reversal makes them meet, so it has no linear coefficient. Of such points the band comes nearest to the edge at the zone-boundary point k = (0, 0, 0.5), 191 meV higher, near which its branches part by 2αk, with α of 0.95 eV Å along [1 0 0], 0.35 along [0 0 1], and 0.20 at right angles to both.", "The remaining notes are on the crystal's structure and ground state.", "The crystal's relaxation began in space group P1 with 6 atoms in the primitive cell, and ended within 0.03 Å of the higher symmetry of space group C2."]}, "run_times": {"this_property": ["r²SCAN single point, 2 runs (3 atoms): 7 s (120 k-points) and 13 s (480 k-points) on 4 vCPUs (AMD EPYC).", "r²SCAN single point with band energies, 3 runs (3 atoms, 120 k-points): from 7 s (bands at 8 k-points) to 15 s (bands at 192 k-points) on 4 vCPUs (AMD EPYC), summing to 32 s.", "r²SCAN+SOC single point with band energies (3 atoms, 120 k-points, with a search for the band edges over many further k-points): 34 s on 4 vCPUs (AMD EPYC).", "Together these used 5.7 vCPU-minutes."]}}